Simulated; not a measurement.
{"formula": "C7H7BrO2", "space_group": "P2_1", "property": "electric field gradients and quadrupole couplings", "method": {"name": "r²SCAN+rVV10", "program": "dft", "known_error": "In our tests on 74 crystals, 83 quadrupole couplings of various elements lay typically 10% from the measured ones, and within 25% four times in five, though small ones can be far off."}, "notes": ["The gradients are for atoms at rest. Vzz is the tensor's principal value of largest size. A coupling is the size of eQVzz/h, for the isotope's tabulated quadrupole moment Q (Stone, IAEA, INDC(NDS)-0833, 2021). A site's number counts its element's sites in the structure's order.", "Our tests had no ²H. Where water or a CH₃, NH₃ or NH₄ group turns, a measured coupling is an average, and can be far smaller.", "The remaining notes are on the crystal's structure and ground state.", "In a crystal of molecules, the gap in r²SCAN+rVV10 was typically 35 to 45% narrower than by G₀W₀ in our tests."], "caution": "Some of these results are doubtful; see the notes after them.", "structure": {"cell": {"a": 7.156, "b": 5.223, "c": 9.276, "beta": 92.73}, "sites": [["C", "2a", 0.0367, 0, 0.3154], ["C", "2a", 0.0523, 0.7625, 0.7104], ["C", "2a", 0.0913, 0.8227, 0.8662], ["C", "2a", 0.215, 0.6455, 0.6296], ["C", "2a", 0.2359, 0.7188, 0.9409], ["C", "2a", 0.3711, 0.5427, 0.8727], ["C", "2a", 0.3962, 0.6056, 0.7151], ["H", "2a", -0.006, 0.9485, 0.9176], ["H", "2a", 0.0252, 0.4138, 0.3468], ["H", "2a", 0.2341, 0.7196, 0.5218], ["H", "2a", 0.2571, 0.7604, 0.055], ["H", "2a", 0.3204, 0.3437, 0.8762], ["H", "2a", 0.4834, 0.4657, 0.6633], ["H", "2a", 0.5064, 0.5432, 0.9321], ["O", "2a", 0.11, 0.3978, 0.6165], ["O", "2a", 0.1785, 0.8908, 0.2898], ["Br", "2a", 0.4619, 0.4287, 0.3013]], "relaxed_in": "r²SCAN+rVV10", "starting_structure": "a measured one from the Crystallography Open Database"}, "values": {"sites": {"C1": {"Vzz_1e21_V_per_m2": -3.59, "asymmetry": 0.99}, "C2": {"Vzz_1e21_V_per_m2": 1.32, "asymmetry": 0.78}, "C3": {"Vzz_1e21_V_per_m2": 2.24, "asymmetry": 1.0}, "C4": {"Vzz_1e21_V_per_m2": 4.89, "asymmetry": 0.26}, "C5": {"Vzz_1e21_V_per_m2": 2.92, "asymmetry": 0.53}, "C6": {"Vzz_1e21_V_per_m2": 0.9, "asymmetry": 0.67}, "C7": {"Vzz_1e21_V_per_m2": 4.47, "asymmetry": 0.25}, "H1": {"Vzz_1e21_V_per_m2": 2.85, "asymmetry": 0.07, "isotope": "2H", "quadrupole_coupling_size_MHz": 0.197, "highest_NQR_line_MHz": 0.151}, "H2": {"Vzz_1e21_V_per_m2": 2.75, "asymmetry": 0.02, "isotope": "2H", "quadrupole_coupling_size_MHz": 0.19, "highest_NQR_line_MHz": 0.144}, "H3": {"Vzz_1e21_V_per_m2": 2.65, "asymmetry": 0.05, "isotope": "2H", "quadrupole_coupling_size_MHz": 0.183, "highest_NQR_line_MHz": 0.139}, "H4": {"Vzz_1e21_V_per_m2": 2.8, "asymmetry": 0.05, "isotope": "2H", "quadrupole_coupling_size_MHz": 0.193, "highest_NQR_line_MHz": 0.147}, "H5": {"Vzz_1e21_V_per_m2": 2.61, "asymmetry": 0.02, "isotope": "2H", "quadrupole_coupling_size_MHz": 0.18, "highest_NQR_line_MHz": 0.136}, "H6": {"Vzz_1e21_V_per_m2": 2.73, "asymmetry": 0.02, "isotope": "2H", "quadrupole_coupling_size_MHz": 0.188, "highest_NQR_line_MHz": 0.142}, "H7": {"Vzz_1e21_V_per_m2": 2.75, "asymmetry": 0.03, "isotope": "2H", "quadrupole_coupling_size_MHz": 0.19, "highest_NQR_line_MHz": 0.144}, "O1": {"Vzz_1e21_V_per_m2": 12.6, "asymmetry": 0.6, "isotope": "17O", "quadrupole_coupling_size_MHz": 7.83, "highest_NQR_line_MHz": 2.21}, "O2": {"Vzz_1e21_V_per_m2": -12.8, "asymmetry": 0.02, "isotope": "17O", "quadrupole_coupling_size_MHz": 7.9, "highest_NQR_line_MHz": 2.37}, "Br": {"Vzz_1e21_V_per_m2": 72.0, "asymmetry": 0.04, "Vzz_axis": "towards a neighbouring C", "isotope": "79Br", "quadrupole_coupling_size_MHz": 537, "highest_NQR_line_MHz": 269}}}, "ground_state": {"method": "r²SCAN+rVV10", "program": "dft", "energy_above_hull_meV_per_atom": 265, "magnetic_order": "none"}, "notes_on_the_results": {"notes": ["Among the atoms of Br, Vzz lies along 2 different directions.", "By Löwdin's projections, Br's p orbital along the axis of Vzz holds 1.23 electrons, and the two across it 1.96 each on average. These counts move charge from anions to cations, so they compare only between sites with like neighbours, and to about 0.03 electron. In our tests such counts followed large changes of a gradient, but not always those of about 10%.", "Where the asymmetry is near 1, Vzz's sign and axis say little."]}, "run_times": {"this_property": ["r²SCAN+rVV10 single point with electric field gradients (34 atoms, 120 k-points): 14 s on 16 vCPUs (AMD EPYC).", "r²SCAN+rVV10 single point (34 atoms, 120 k-points): 23 s on 16 vCPUs (AMD EPYC).", "Together these used 9.9 vCPU-minutes."]}}